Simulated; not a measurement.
{"formula": "Pr5Bi3", "space_group": "P6_3/mcm", "property": "plasma frequency and Fermi velocity", "method": {"name": "r²SCAN+rVV10", "program": "Our DFT code and BoltzTraP2 26.3.1", "known_error": "In our tests on 28 metals, its plasma frequencies missed the measured ones by 13% in the median and were mostly too high, most of all in the magnets Fe and FeSn, at 1.7 and 2.6 times the measured."}, "notes": ["BoltzTraP2 interpolated the bands from 112 irreducible k-points. The sums over the Fermi surface are at 300 K, without spin–orbit coupling. The plasma frequency is Drude's, unscreened. All electrons are taken to have one mean free path λ, which isn't calculated. Correlations that make electrons heavier are left out.", "The remaining notes are on the crystal's structure and ground state.", "Pr is calculated as trivalent, with its 4f electrons held in the core, so their moment and levels are left out. Its PAW file is pslibrary's, regenerated with an added f projector that was set by agreement with VASP.", "The ground state's values with spin–orbit coupling are our DFT code's without it, plus the changes that VASP finds in r²SCAN, since our DFT code can't add it with our PAW files that hold 4f electrons in the core."], "caution": "The crystal's structure or ground state is in some doubt; see the notes after the results.", "values": {"plasma_frequency_eV": 2.69, "rms_fermi_velocity_1e5_m_per_s": 3.29, "resistivity_times_mean_free_path_1e-16_ohm_m2": 24.7, "lowest_plasma_frequency_eV": 2.01, "highest_plasma_frequency_eV": 3.7, "resistivity_times_mean_free_path_along_best_axis_1e-16_ohm_m2": 13.9, "resistivity_times_mean_free_path_along_worst_axis_1e-16_ohm_m2": 40.4}, "structure": {"cell": {"a": 9.537, "c": 6.592}, "sites": [["Pr", "4d", "1/3", "2/3", 0], ["Pr", "6g", 0.2496, 0, 0.25], ["Bi", "6g", 0.6145, 0, 0.25]], "relaxed_in": "r²SCAN+rVV10", "starting_structure": "a calculated one from the Materials Project"}, "ground_state": {"method": "r²SCAN+rVV10", "program": "our DFT code", "energy_above_hull_meV_per_atom": 0, "magnetic_order_without_4f_moments": "none"}, "notes_on_the_results": {"notes": ["The plasma frequency is 2.01 eV in the ab plane and 3.70 along c, with a root mean square of 2.69. On their own k-mesh, these sums have 0.83 states per eV and atom at the Fermi level.", "The resistivity times λ is 40.4 × 10⁻¹⁶ Ω m² in the ab plane and 13.9 along c, with a harmonic mean of 24.7.", "The remaining notes are on the crystal's structure and ground state.", "Learned potentials relaxed some other structures of this formula and put them higher, and DFT didn't calculate them, so one may still be lower."]}, "run_times": {"this_property": ["Our DFT code, r²SCAN+rVV10 single point with band energies, 5 runs (16 atoms, 96 k-points): from 13 s (bands at 20 k-points) to 47 s (bands at 320 k-points) on 16 vCPUs (AMD EPYC), summing to 2.4 min.", "BoltzTraP2, band interpolation and Boltzmann transport, 3 runs (16 atoms, 10 bands): from 4 s (112 irreducible k-points) to 6 s (20 irreducible k-points) on 4 vCPUs (Intel Xeon), summing to 15 s.", "Together these used 39 vCPU-minutes."]}}